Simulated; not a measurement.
{"formula": "HfZrO4", "space_group": "P-1", "property": "a dopant's or impurity's charge states, levels and formation energy", "of": {"defect": "interstitial As"}, "series": ["Guests between the atoms in HfZrO4 (P-1)", "As between the atoms in different crystals"], "results": {"r²SCAN": {"method": {"name": "r²SCAN supercell at one k-point, searched from several starting structures in PBEsol, corrected for its size, and set against HSE06's band edges, with the energies of the states that are stable or nearly so from a larger supercell of 144 atoms", "program": "VASP 6.6.1 for the supercells and the alignment of the band edges, and our DFT code for the host's permittivities, gap in HSE06 and competing phases, with our own scripts for the search, the relaxations and the size correction", "known_error": "As it's run here, against 10 measured levels of interstitials (all in Si or Ge), this method was 0.08 eV off on average, or 7% of the gap (18% at worst), where guessing mid-gap is 27% off. Any that it didn't find in the gap (2) count as at its edge. That passed our mark. The tests of the method as it's run here weren't blind: the calculation, and our rules for which values count, were refined after results on those cases had been seen, though nothing was fitted to them. Formation energies were checked only for 8 interstitial 3d metals in Si, and were 0.43 eV (16%) from measured ones on average, and mostly too low.", "formation_energies": "They are VASP's, all lowered by 0.07 eV, which is our DFT code's difference from it on single points at a charge of +3, each with its own elements. That is because VASP's PAW files here are lighter. At a charge of +5 the shifted energy still lies about 0.14 eV above our DFT code's."}, "values": {"host_band_gap_in_HSE06_eV": 5.38, "stable_charges": [5, 3, 1, -1, -3], "transition_levels": [{"charges": "+5/+3", "above_valence_band_eV": 1.18, "below_conduction_band_eV": 4.2}, {"charges": "+3/+1", "above_valence_band_eV": 2.83, "below_conduction_band_eV": 2.54}, {"charges": "+1/-1", "above_valence_band_eV": 4.04, "below_conduction_band_eV": 1.34}, {"charges": "-1/-3", "above_valence_band_eV": 4.32, "below_conduction_band_eV": 1.05}], "formation_energy_with_fermi_level_at_valence_band_top_eV": {"+5": -6.16, "+4": -4.12, "+3": -3.8, "+2": -0.27, "+1": 1.87, "-1": 9.95, "-2": 14.58, "-3": 18.6}, "formation_energy_with_fermi_level_in_mid_gap_eV": 4.27, "growth_for_these_energies": {"favours_the_defect": "most", "chemical_potentials_from_elements_at_0_K_eV": {"As": 0.0}, "in_equilibrium_with": ["elemental As"]}, "capture_of_a_carrier": {"charge_before": -3, "captures": "hole", "zero_phonon_line_eV": 4.02, "relaxation_energy_eV": 0.99, "mean_phonon_energy_meV": 51, "huang_rhys_factor": 19.4, "classical_barrier_to_nonradiative_capture_eV": 2.33, "emission_peak_if_radiative_eV": 3.03, "emission_width_at_300_K_eV": 0.61}}, "bader_charges": {"method": "Bader's partition of r²SCAN's density in our DFT code, on VASP's structures and spins, in units of e. They are usually much smaller than formal charges.", "by_the_cell's_charge": {"+5": {"guest": 2.76, "nearest_neighbours": [{"element": "O", "count": 5, "mean_charge": -1.28, "in_the_perfect_crystal": -1.34}]}, "+3": {"guest": 1.85, "nearest_neighbours": [{"element": "O", "count": 3, "mean_charge": -1.31, "in_the_perfect_crystal": -1.36}]}, "+1": {"guest": 0.73, "nearest_neighbours": [{"element": "Zr", "count": 2, "mean_charge": 2.55, "in_the_perfect_crystal": 2.69}, {"element": "O", "count": 4, "mean_charge": -1.3, "in_the_perfect_crystal": -1.33}]}, "−1": {"guest": -0.25, "nearest_neighbours": [{"element": "O", "count": 1, "mean_charge": -1.24, "in_the_perfect_crystal": -1.33}]}, "−3": {"guest": -1.15, "nearest_neighbours": [{"element": "Hf", "count": 2, "mean_charge": 2.56, "in_the_perfect_crystal": 2.73}, {"element": "Zr", "count": 4, "mean_charge": 2.53, "in_the_perfect_crystal": 2.69}, {"element": "O", "count": 7, "mean_charge": -1.35, "in_the_perfect_crystal": -1.35}]}}}, "second_code": {"method": "Our DFT code repeated the stable states in r²SCAN as single points on VASP's structures and spins, with its own PAW files and its own energies of the elements. It then searched each for a lower electronic state, with the spin free and the atoms held. The structures, the band edges, any change in a larger supercell and any hydrogen-like estimate are taken from the first calculation, so those aren't checked.", "levels_above_valence_band": {"(+5/+3)": {"VASP_eV": 1.18, "dft_eV": 1.25, "difference_as_percent_of_the_gap": 1.3}, "(+3/+1)": {"VASP_eV": 2.83, "dft_eV": 2.89, "difference_as_percent_of_the_gap": 1.0}, "(+1/−1)": {"VASP_eV": 4.04, "dft_eV": 4.04, "difference_as_percent_of_the_gap": 0.0}, "(−1/−3)": {"VASP_eV": 4.32, "dft_eV": 4.31, "difference_as_percent_of_the_gap": -0.3}}, "formation_energy_from_the_elements_in_mid_gap": {"VASP_eV": 4.34, "dft_eV": 4.27, "difference_as_percent": -1.6}, "search_by_charge": {"+5": "It found no state more than 0.05 eV lower.", "+3": "It found no state more than 0.05 eV lower.", "+1": "It found no state more than 0.05 eV lower.", "−1": "It found no state more than 0.05 eV lower.", "−3": "It found no state more than 0.05 eV lower."}}, "g0w0": {"method": "Our DFT code ran G₀W₀ from r²SCAN, without spin–orbit coupling, on the host's own cell, with a k-mesh of 3×3×3, and on the defect's closed shells, with the supercell's 72 sites and one k-point. A closed shell's quasiparticle gives the level with the atoms held, and our own code corrects that for the cell's size, taking its charge as a point. VASP's energy of the relaxation that follows is added where an electron leaves, and subtracted where one arrives. A level that takes several electrons at once is the mean of its steps. These levels weren't converged in the cell's size or checked against measurements, and a d or f level can depend strongly on the functional from which G₀W₀ starts.", "host's_gap_eV": 5.74, "levels": {"(+5/+3)": {"r²SCAN's_level_as_percent_of_HSE06's_gap": 22, "G₀W₀'s_level_above_its_valence_band_eV": 1.13, "as_percent_of_its_gap": 20, "steps": [{"from_charge": 5, "to_charge": 4, "G₀W₀'s_level_with_the_atoms_held_eV": 3.93, "r²SCAN's_relaxation_energy_eV": 1.61, "change_in_a_larger_supercell_eV": -0.04}, {"from_charge": 3, "to_charge": 4, "G₀W₀'s_level_with_the_atoms_held_eV": -0.41, "r²SCAN's_relaxation_energy_eV": 0.48, "change_in_a_larger_supercell_eV": -0.08}]}, "(+1/−1)": {"r²SCAN's_level_as_percent_of_HSE06's_gap": 75, "no_value_in_G₀W₀": "Some of the charge went to a band."}, "(−1/−3)": {"r²SCAN's_level_as_percent_of_HSE06's_gap": 80, "G₀W₀'s_level_above_its_valence_band_eV": 4.54, "as_percent_of_its_gap": 79, "steps": [{"from_charge": -1, "to_charge": -2, "G₀W₀'s_level_with_the_atoms_held_eV": 5.84, "r²SCAN's_relaxation_energy_eV": 0.99, "change_in_a_larger_supercell_eV": 0.1}, {"from_charge": -3, "to_charge": -2, "G₀W₀'s_level_with_the_atoms_held_eV": 3.06, "r²SCAN's_relaxation_energy_eV": 0.99, "change_in_a_larger_supercell_eV": 0.1}]}}}}, "HSE06": {"method": {"name": "HSE06 supercell at one k-point, with the atoms relaxed from where r²SCAN left them after a search in PBEsol, and corrected for its size, with r²SCAN's changes of energy in a larger supercell of 144 atoms", "program": "Our DFT code, after the semilocal runs in VASP 6.6.1, with our own scripts for the search, the relaxations and the size correction", "known_error": "As it's run here, against 9 measured levels of interstitials (all in Si or Ge), this method was 0.13 eV off on average, or 12% of the gap (28% at worst), where guessing mid-gap is 26% off. Any that it didn't find in the gap (2) count as at its edge. That missed our pass mark, since it lacked over a fifth of the levels. It gave no value for 1 more. The tests of the method as it's run here weren't blind: the calculation, and our rules for which values count, were refined after results on those cases had been seen, though nothing was fitted to them."}, "values": {"host_band_gap_eV": 5.45, "stable_charges": [5, 3, 1, -1, -3], "transition_levels": [{"charges": "+5/+3", "above_valence_band_eV": 1.27, "below_conduction_band_eV": 4.18}, {"charges": "+3/+1", "above_valence_band_eV": 3.02, "below_conduction_band_eV": 2.43}, {"charges": "+1/-1", "above_valence_band_eV": 4.16, "below_conduction_band_eV": 1.29}, {"charges": "-1/-3", "above_valence_band_eV": 4.42, "below_conduction_band_eV": 1.03}]}}, "DD-RSH-CAM": {"method": {"name": "DD-RSH-CAM supercell at one k-point, with the atoms relaxed from where r²SCAN left them after a search in PBEsol, and corrected for its size, with r²SCAN's changes of energy in a larger supercell of 144 atoms", "program": "Our DFT code, after the semilocal runs in VASP 6.6.1, with our own scripts for the search, the relaxations and the size correction", "known_error": "As it's run here, against 9 measured levels of interstitials (all in Si or Ge), this method was 0.23 eV off on average, or 20% of the gap (54% at worst), and mostly too high, where guessing mid-gap is 26% off. Any that it didn't find in the gap (2) count as at its edge. That missed our pass mark, since it lacked over a fifth of the levels. It gave no value for 1 more. The tests of the method as it's run here weren't blind: the calculation, and our rules for which values count, were refined after results on those cases had been seen, though nothing was fitted to them."}, "values": {"host_band_gap_eV": 6.53, "stable_charges": [5, 3, 1, -1, -3], "transition_levels": [{"charges": "+5/+3", "above_valence_band_eV": 2.01, "below_conduction_band_eV": 4.52}, {"charges": "+3/+1", "above_valence_band_eV": 3.85, "below_conduction_band_eV": 2.68}, {"charges": "+1/-1", "above_valence_band_eV": 4.88, "below_conduction_band_eV": 1.65}, {"charges": "-1/-3", "above_valence_band_eV": 5.14, "below_conduction_band_eV": 1.39}]}}}, "agreement": "The functionals r²SCAN, HSE06 and DD-RSH-CAM agree that this defect can turn positive (a donor level) or negative (an acceptor level), and that it is stable at a charge of +5, +3, +1, −1 and −3. A level counts here however deep it is, and needn't dope the crystal. Of the levels that can be compared, (+5/+3) differs most: r²SCAN, HSE06 and DD-RSH-CAM put it 22%, 23% and 31% of the way up their gaps, and differ by 9% of the gap. These results aren't independent: the hybrids start from r²SCAN's structures and spins, or from each other's, and try no other charge, and r²SCAN takes HSE06's band edges.", "formation_energy_from_the_elements_in_mid_gap": {"about": "The guest comes from its element at 0 K, and any atom that it replaces returns to its own, so no compound limits their chemical potentials. The Fermi level is in the middle of HSE06's gap, and each method has its own lowest charge there. The elements have r²SCAN's structures and magnetic orders in each method, but for weak moments and moves worth under 0.05 eV, and any change that r²SCAN found in a larger supercell is added in each. Unless it's noted otherwise, the r²SCAN and rev-vdW-DF2 values are VASP's, shifted by our DFT code's difference from it on single points in r²SCAN. The HSE06 value comes from the same code and supercells as its levels, with no dispersion forces. The rev-vdW-DF2 value comes from single points in VASP on r²SCAN's structures and spins, at each charge within 0.5 eV of the lowest in r²SCAN. HSE06's and rev-vdW-DF2's formation energies haven't been checked against measurements. The charge in mid-gap is +3 in r²SCAN, +3 in HSE06, +1 in rev-vdW-DF2.", "r²SCAN": {"program": "VASP, shifted towards our DFT code", "charge": 3, "energy_eV": 4.27}, "HSE06": {"program": "our DFT code", "charge": 3, "energy_eV": 4.05, "by_charge_with_fermi_level_at_valence_band_top_eV": {"+5": -6.66, "+3": -4.12, "+1": 1.92, "−1": 10.23, "−3": 19.07}}, "rev-vdW-DF2": {"program": "VASP, shifted towards our DFT code", "charge": 1, "energy_eV": 4.18}, "agreement": {"on_the_sign": "they agree", "spread_eV": 0.22, "spread_as_percent_of_the_mean_size": 5}}, "explaining_quantities": {"about": "These are for the first supercell, and the charges that came out stable, except those whose energy is only an estimate. Each functional relaxes from the last one's structure, and stops once it's predicted to gain under 8 meV more (16 in r²SCAN, after its first step), so distances may be a few hundredths of an Å off its own minimum, or still the last one's. One k-point can split bonds that should be equal, by as much as 6% for a soft centre in a narrow gap, and so a splitting of that size doesn't show a real distortion. A guest's move off its site may be false too. Orbitals are Kohn–Sham ones at the supercell's one k-point, which misses the band edges, and count from that functional's own valence-band top with no correction for the cell's charge, so they aren't transition levels. The nearest atoms needn't all be bonded.", "host_band_edges_on_r²SCAN's_structure_with_the_mean_potentials_aligned": {"r²SCAN": {"valence_band_top_eV": 0.0, "conduction_band_bottom_eV": 4.29}, "HSE06": {"valence_band_top_eV": -0.7, "conduction_band_bottom_eV": 4.68}}, "host_static_permittivity_in_r²SCAN_principal_values": [15.5, 19.6, 21.4], "r²SCAN": {"moments_and_shares": "within VASP's atomic spheres", "by_charge": {"+5": {"nearest_atoms_Å": {"O": [1.76, 1.77, 1.78, 1.8, 1.81]}, "largest_move_of_a_host_atom_Å": 0.53, "the_cell's_moment_μB": 0, "highest_filled_orbital": {"eV": -0.19, "percent_on_the_guest": 0}, "lowest_empty_orbital": {"eV": 3.32, "percent_on_the_guest": 29}}, "+3": {"nearest_atoms_Å": {"O": [1.75, 1.79, 1.8, 2.43]}, "largest_move_of_a_host_atom_Å": 1.7, "the_cell's_moment_μB": 0, "highest_filled_orbital": {"eV": 0.19, "percent_on_the_guest": 20}, "lowest_empty_orbital": {"eV": 4.35, "percent_on_the_guest": 1}}, "+1": {"no_atom_moved_in_this_functional": true, "nearest_atoms_Å": {"O": [2.06, 2.07, 2.07, 2.1], "Zr": [2.5, 2.5]}, "largest_move_of_a_host_atom_Å": 0.26, "the_cell's_moment_μB": 0, "highest_filled_orbital": {"eV": 1.36, "percent_on_the_guest": 36}, "lowest_empty_orbital": {"eV": 4.45, "percent_on_the_guest": 1}}, "-1": {"nearest_atoms_Å": {"O": [1.92, 2.47, 2.5], "Zr": [2.46]}, "largest_move_of_a_host_atom_Å": 0.68, "the_cell's_moment_μB": 0, "highest_filled_orbital": {"eV": 1.82, "percent_on_the_guest": 32}, "lowest_empty_orbital": {"eV": 4.26, "percent_on_the_guest": 14}}, "-3": {"nearest_atoms_Å": {"Zr": [2.48, 2.62, 2.79, 2.88], "O": [2.54, 2.63, 2.63, 2.63, 2.81, 2.88], "Hf": [2.6, 2.67]}, "largest_move_of_a_host_atom_Å": 1.13, "the_cell's_moment_μB": 0, "highest_filled_orbital": {"eV": 2.25, "percent_on_the_guest": 30}, "lowest_empty_orbital": {"eV": 4.47, "percent_on_the_guest": 0}}}}, "HSE06": {"moments_and_shares": "Hirshfeld's and Voronoi's, in our DFT code", "by_charge": {"+5": {"nearest_atoms_Å": {"O": [1.75, 1.75, 1.76, 1.77, 1.79]}, "largest_move_of_a_host_atom_Å": 0.56, "the_cell's_moment_μB": 0, "highest_filled_orbital": {"eV": -0.2, "percent_on_the_guest": 0}, "lowest_empty_orbital": {"eV": 4.76, "percent_on_the_guest": 23}}, "+3": {"nearest_atoms_Å": {"O": [1.72, 1.77, 1.77, 2.45]}, "largest_move_of_a_host_atom_Å": 1.68, "the_cell's_moment_μB": 0, "highest_filled_orbital": {"eV": 0.36, "percent_on_the_guest": 22}, "lowest_empty_orbital": {"eV": 5.5, "percent_on_the_guest": 0}}, "+1": {"nearest_atoms_Å": {"O": [2.05, 2.06, 2.07, 2.08], "Zr": [2.49, 2.49]}, "largest_move_of_a_host_atom_Å": 0.25, "the_cell's_moment_μB": 0, "highest_filled_orbital": {"eV": 1.69, "percent_on_the_guest": 40}, "lowest_empty_orbital": {"eV": 5.65, "percent_on_the_guest": 1}}, "-1": {"nearest_atoms_Å": {"O": [1.9, 2.47, 2.5], "Zr": [2.47]}, "largest_move_of_a_host_atom_Å": 0.65, "the_cell's_moment_μB": 0, "highest_filled_orbital": {"eV": 2.23, "percent_on_the_guest": 38}, "lowest_empty_orbital": {"eV": 5.41, "percent_on_the_guest": 16}}, "-3": {"nearest_atoms_Å": {"Zr": [2.49, 2.62, 2.79, 2.89], "O": [2.54, 2.62, 2.62, 2.63, 2.81, 2.88], "Hf": [2.61, 2.66]}, "largest_move_of_a_host_atom_Å": 1.11, "the_cell's_moment_μB": 0, "highest_filled_orbital": {"eV": 2.64, "percent_on_the_guest": 38}, "lowest_empty_orbital": {"eV": 5.63, "percent_on_the_guest": 1}}}}, "DD-RSH-CAM": {"moments_and_shares": "Hirshfeld's and Voronoi's, in our DFT code", "by_charge": {"+5": {"nearest_atoms_Å": {"O": [1.73, 1.74, 1.75, 1.76, 1.77]}, "largest_move_of_a_host_atom_Å": 0.59, "the_cell's_moment_μB": 0, "highest_filled_orbital": {"eV": -0.19, "percent_on_the_guest": 0}, "lowest_empty_orbital": {"eV": 5.92, "percent_on_the_guest": 21}}, "+3": {"nearest_atoms_Å": {"O": [1.71, 1.75, 1.76, 2.47]}, "largest_move_of_a_host_atom_Å": 1.68, "the_cell's_moment_μB": 0, "highest_filled_orbital": {"eV": 0.58, "percent_on_the_guest": 26}, "lowest_empty_orbital": {"eV": 6.53, "percent_on_the_guest": 0}}, "+1": {"nearest_atoms_Å": {"O": [2.02, 2.04, 2.05, 2.06], "Zr": [2.49, 2.49]}, "largest_move_of_a_host_atom_Å": 0.26, "the_cell's_moment_μB": 0, "highest_filled_orbital": {"eV": 1.99, "percent_on_the_guest": 42}, "lowest_empty_orbital": {"eV": 6.7, "percent_on_the_guest": 1}}, "-1": {"nearest_atoms_Å": {"O": [1.88, 2.49, 2.5], "Zr": [2.48]}, "largest_move_of_a_host_atom_Å": 0.62, "the_cell's_moment_μB": 0, "highest_filled_orbital": {"eV": 2.56, "percent_on_the_guest": 40}, "lowest_empty_orbital": {"eV": 6.45, "percent_on_the_guest": 15}}, "-3": {"nearest_atoms_Å": {"Zr": [2.51, 2.62, 2.8, 2.9], "O": [2.53, 2.63, 2.63, 2.66, 2.79, 2.88], "Hf": [2.62, 2.66]}, "largest_move_of_a_host_atom_Å": 1.08, "the_cell's_moment_μB": 0, "highest_filled_orbital": {"eV": 2.96, "percent_on_the_guest": 40}, "lowest_empty_orbital": {"eV": 6.71, "percent_on_the_guest": 2}}}}}, "structure": {"host": {"relaxed_in": "r²SCAN", "relaxed_by": "our DFT code", "cell": {"a": 5.133, "b": 5.204, "c": 5.312, "alpha": 89.89, "beta": 80.57, "gamma": 89.85}, "sites": [["Hf", "2i", 0.2229, 0.4587, 0.2084], ["Zr", "2i", 0.2246, 0.0427, 0.7095], ["O", "2i", 0.0505, 0.7554, 0.9784], ["O", "2i", 0.052, 0.7403, 0.4782], ["O", "2i", 0.4289, 0.167, 0.3435], ["O", "2i", 0.4318, 0.3345, 0.8447]], "starting_structure": "an ordered model of a disordered alloy, made by putting other elements into a structure from the Materials Project or the Crystallography Open Database and relaxing it with the learned potential PET-OMat"}, "defect_in_r²SCAN": {"supercell_vectors_Å": [[-6.006, 5.199, -5.218], [-6.042, -5.209, -5.214], [-3.35, 0.023, 10.493]], "the_16_nearest_atoms_from_the_guest_by_charge_Å": {"+5": [["O", -0.18, 0.89, -1.51], ["O", -0.8, -1.39, -0.75], ["O", -0.36, -0.59, 1.64], ["O", 1.64, -0.74, 0.05], ["O", 0.24, 1.62, 0.78], ["Hf", 1.79, 0.52, 1.88], ["Hf", -2.3, -0.02, -1.62], ["O", -2.56, 1.37, -0.06], ["O", 2.64, 1.52, 0.02], ["Zr", -1.63, -2.35, 1.21], ["Zr", 1.03, -2.73, -1.12], ["Zr", 1.12, 2.72, -1.05], ["O", 1.59, -1.17, -2.48], ["O", -3.12, -1.1, 0.15], ["O", 0.18, -3.24, 0.83], ["Hf", 3.21, 0.04, -1.54]], "+3": [["O", -0.94, 0.53, 1.38], ["O", 1.34, 1.14, 0.36], ["O", 0.84, -1.49, 0.57], ["O", -2.16, -1.0, -0.51], ["Hf", -1.21, -0.28, -2.14], ["O", -1.48, 1.6, -1.47], ["O", 0.35, -1.56, -2.27], ["O", 0.74, 1.0, -2.55], ["Hf", 2.5, -0.43, 1.53], ["Zr", 0.17, 2.29, 1.98], ["Hf", -2.86, -0.44, 1.47], ["O", -1.64, -1.99, 2.08], ["O", 3.1, -1.05, -0.45], ["Zr", 1.98, -2.58, -1.22], ["Zr", 1.93, 2.62, -1.25], ["O", 1.79, 1.05, 2.89]], "+1": [["O", -0.02, -0.96, -1.83], ["O", 0.48, -1.81, 0.88], ["O", 0.01, 0.97, 1.83], ["O", -0.5, 1.84, -0.89], ["Zr", 1.9, -0.15, 1.61], ["Zr", -1.91, 0.18, -1.61], ["O", -2.47, -1.35, -0.14], ["O", 2.47, 1.37, 0.14], ["Hf", 1.3, -2.46, -1.09], ["Hf", -1.3, 2.48, 1.09], ["O", 2.84, -1.28, -0.09], ["O", -2.85, 1.3, 0.09], ["Hf", -1.31, -2.84, 1.11], ["Hf", 1.29, 2.86, -1.1], ["O", 1.85, 1.34, -2.48], ["O", -1.86, -1.33, 2.48]], "-1": [["O", 0.77, 1.43, 1.03], ["Zr", 2.38, -0.23, 0.58], ["O", -1.75, -1.37, -1.08], ["O", 1.24, -2.17, -0.06], ["Hf", -0.72, 2.5, 0.02], ["O", -1.41, -1.6, 1.63], ["Zr", -1.07, 0.22, -2.48], ["Zr", -0.2, 0.2, 2.72], ["O", -0.03, 1.96, -1.99], ["O", -2.38, 1.33, -0.91], ["Zr", -2.82, -0.24, 0.58], ["O", -1.83, 1.33, 1.8], ["O", 0.64, -0.94, -2.78], ["O", 1.55, -0.83, 2.46], ["Hf", -0.66, -2.97, 0.17], ["O", 2.89, 1.26, -0.87]], "-3": [["Zr", 2.37, 0.0, 0.73], ["O", 1.54, -2.01, 0.11], ["Hf", -0.54, 2.53, 0.22], ["Zr", -1.08, 0.33, -2.36], ["O", -1.4, -1.35, 1.77], ["O", -2.03, -1.22, -1.14], ["O", 1.0, 1.88, 1.55], ["Hf", -0.55, -2.6, 0.21], ["Zr", -0.14, 0.42, 2.75], ["O", 0.03, 2.11, -1.86], ["Zr", -2.82, -0.09, 0.61], ["O", -2.33, 1.5, -0.78], ["O", 0.69, -0.79, -2.72], ["O", -1.8, 1.52, 1.91], ["O", 1.61, -0.67, 2.58], ["O", 2.95, 1.48, -0.74]]}}}, "notes": {"on all the methods": ["Charges from +5 to −3 were calculated, in a supercell of 72 atoms whose images lie 9.5 Å apart. There, at one mean-value k-point, away from Γ, VASP relaxed 202 defect structures with PBEsol, and then, with r²SCAN, the best at each charge that the defect held. A relaxation stops, often at its first step in the second functional, once it is predicted to gain under 4 meV more in the first or 8 meV in the second (16 after its first step), and that gain is counted. One that runs out of steps may have up to 50 meV left. The size correction (after Kumagai and Oba) uses a static permittivity of 16 to 21 by axis. Of the structures in PBEsol, 96 began from random places, at charges of +5, +4, +3, +2, +1, −1, −2 and −3. Where PBEsol left other forms near the best there, the lowest few were relaxed in r²SCAN too. Last, 18 in PBEsol began from the best structure of a nearby charge. That stage, with its finds carried to nearby charges, lowered the first supercell's own state by 0.70 eV at +3. Since the first supercell's size can decide between close structures, four more of them, at charges of −1 and −3, were relaxed in r²SCAN in a larger one too. No clearly lower state came of that.", "Only its likeliest places and some random ones were calculated, so a lower one may have been missed.", "A guest that takes a host atom's site, and leaves that atom between the others, can count as this defect too, but the search often misses such forms. The values aren't compared with those of the two as separate defects, which may cost less.", "Only the nearest neighbours are listed, so longer bonds may be left out.", "Every value leaves out spin–orbit coupling, which in r²SCAN hardly changes the host's gap.", "The host was relaxed with its symmetry kept. On a coarser k-mesh that both codes took, VASP's gap with the supercell's PAW files differs from our DFT code's in HSE06 by −0.027 eV (−0.5%), and in DD-RSH-CAM by −0.047 eV (−0.7%). The conduction-band bottom is set by our DFT code's gap, so depths below it from VASP's cells would change by as much against VASP's own.", "DD-RSH-CAM's share of exact exchange comes from the electronic permittivity in r²SCAN, and wasn't made self-consistent. Fitted to the screening in the random-phase approximation on r²SCAN's bands, its inverse range is 1.49 Å⁻¹.", "The search can still miss a lower structure. In 91 settled defects of a random sample, twelve further random starting structures at each charge that they held lowered the least energy at some Fermi level by over 0.1 eV in 11, in r²SCAN's first supercell. The median of those falls was 0.4 eV (17% of the gap), and the largest 1.9 eV. Counting unstable charges too, 27 of 424 states fell by over 0.1 eV. This record's values include no such further random structures.", "To scale any error here, 0.1 eV is 1.9% of this crystal's gap in HSE06. The tests and other runs of ours that the methods' notes cite mostly used earlier builds of the programs."], "on r²SCAN": ["Aligned by the mean electrostatic potential, HSE06's valence-band top lies 0.70 eV below r²SCAN's, and its conduction-band bottom 0.39 eV above r²SCAN's, whose gap is 4.29 eV with the supercell's settings. Unless it is said below, a deep level stays put while those edges move, so its depth changes by that edge's shift.", "With r²SCAN, VASP also relaxed the states that are stable or nearly so in a larger supercell, of 144 atoms whose images lie 12.4 Å apart, and corrected them likewise. That changed their energies by +0.01 eV at +5, −0.03 eV at +4, −0.11 eV at +3, +0.01 eV at +2, 0.00 eV at +1, +0.11 eV at 0, −0.03 eV at −1, +0.07 eV at −2 and +0.16 eV at −3. The results include those changes, while the structures and the relaxation that follows a capture are the first cell's. Any other charge takes the change of the nearest one that was repeated. Counting from the valence-band top, the first cell alone gave (+5/+3) at 1.24 eV; (+3/+1) at 2.78 eV; (+1/−1) at 4.06 eV; (−1/−3) at 4.23 eV. A still larger cell might move the formation energy by up to as much again, either way.", "The level (+5/+3) takes more than one electron at once (negative U), and there the charge +4 lies 0.86 eV higher. The level (+3/+1) takes more than one electron at once (negative U), and there the charge +2 lies 0.70 eV higher. The level (+1/−1) takes more than one electron at once (negative U), and there the charge 0 lies 0.36 eV higher with its electron self-trapped (and its self-interaction taken out). The level (−1/−3) takes more than one electron at once (negative U), and there the charge −2 lies 0.31 eV higher.", "At a charge of −3, it has 4 Zr at 2.48 to 2.88 Å, 7 O at 2.54 to 2.92 Å and 2 Hf at 2.60 to 2.67 Å, and one O atom has moved 1.1 Å away from it. At a charge of −1, it has 1 O at 1.92 Å. At a charge of +1, it has 4 O at 2.06 to 2.10 Å and 2 Zr at 2.50 Å. At a charge of +3, it has 3 O at 1.75 to 1.80 Å, and one Hf atom has moved 1.7 Å away from it. At a charge of +5, it has 5 O at 1.76 to 1.81 Å.", "At a charge of −3 the defect can capture a hole from the valence-band top, which frees 4.02 eV. The atoms then move, by 3.8 amu^½ Å in mass-weighted distance, and give 0.99 eV to phonons, so the emission peaks at 3.03 eV. Of that relaxation, 0.28 eV is the correction for the cell's size, mostly for the ions' polarisation beyond it. The motion and its forces are only those within the cell. By the forces that set off that motion, the phonons' mean energy is 51 meV, and so the Huang–Rhys factor is 19. That makes the band 0.53 eV wide at half its height in the cold, and 0.61 eV at 300 K. The two states' parabolas cross 2.3 eV up, which is the classical barrier to capture without light. Any error in HSE06's gap passes into these energies. This capture is at the level (−2/−3), 4.02 eV above the valence-band top and 1.36 eV below the conduction-band bottom. That isn't among the levels above, since the state at a charge of −2 misses being stable by 0.31 eV where it comes nearest. In that state, with one unpaired electron and 50% of the atoms' spin on one As and one O, it has 4 O at 2.28 to 2.66 Å, 3 Zr at 2.45 to 2.75 Å and 1 Hf at 2.64 Å, and one O atom has moved 0.9 Å away from it. Stiff modes rule the phonons' mean energy, so the Huang–Rhys factor is a lower bound. The hole is taken from its band's edge, though by this method it first traps itself in this crystal, by 0.35 eV, which would lower the zero-phonon line by as much. In our tests of an earlier version of this method in GaN, emission peaks were 0.15 to 0.9 eV too low, or 4 to 26% of its gap.", "At a charge of +5 the correction for the cell's size is 3.6 eV. It takes the charge as a point, and hasn't been tested here at so high a charge, so what rests on that state is less sure than usual.", "With the Fermi level at the valence-band top, the formation energy is 6.27 eV at a charge of 0. By these runs that charge is never stable.", "With the Fermi level less than 1.27 eV above the valence-band top its energy is below zero, so it would form until it had pushed the Fermi level back.", "The size correction reaches 3.6 eV in the first supercell, so the energy at a charge of +5 and +4 is less sure. HSE06 often makes so wide a gap too narrow, by a few tenths of an eV or, in the widest, by over 2 eV, so levels may lie further from one edge or both than is given, and one just inside the true gap may be missed. The edges' error also passes into the formation energies of charged states, and of those with a shallow or localised carrier.", "The chemical potentials rest on energies at 0 K in r²SCAN, by our DFT code, of the elements, the host and any competing phases, each relaxed within its symmetry and searched for lower magnetic states in small cells. Those phases were picked from lists of known and predicted crystals by earlier calculations and learned potentials' estimates, so one may have been missed. Unmeasured cells that seem to be only the host with a little of the guest weren't counted."], "on HSE06": ["Our DFT code then relaxed the perfect cell and ten of the defect's structures in HSE06, on the same lattice. The perfect cell's atoms moved by up to 0.02 Å, which gained 0.10 eV, and the defect's structures were given the same moves beforehand. The valence-band top and the gap of 5.45 eV are HSE06's by our DFT code for the crystal's own cell, whose atoms were relaxed likewise, but on a k-mesh and with its symmetry kept. That widened the gap by 0.07 eV.", "At each structure's end our DFT code searched for a lower electronic state, with the net spin free. The atoms were held in that search, so it can miss a state that is lower only once they have moved. For the states that count it found none more than 0.03 eV lower.", "With r²SCAN, VASP also relaxed the states that are stable or nearly so in a larger supercell, of 144 atoms whose images lie 12.4 Å apart, and corrected them likewise. That changed their energies by +0.01 eV at +5, −0.03 eV at +4, −0.11 eV at +3, +0.01 eV at +2, 0.00 eV at +1, +0.11 eV at 0, −0.03 eV at −1, +0.07 eV at −2 and +0.16 eV at −3. HSE06 wasn't run in that cell, and its energies at those charges are given the same changes. Any other charge takes the change of the nearest one that was repeated.", "As the Fermi level rises through the gap, the defect's charge goes from +5 to +3, then +1, then −1, then −3. (+5/+3) lies 1.27 eV above the valence-band top and 4.18 eV below the conduction-band bottom. It takes more than one electron at once (negative U), and there the charge +4 lies 1.02 eV higher. (+3/+1) lies 3.02 eV above the valence-band top and 2.43 eV below the conduction-band bottom. It takes more than one electron at once (negative U), and there the charge +2 lies 0.84 eV higher. (+1/−1) lies 4.16 eV above the valence-band top and 1.29 eV below the conduction-band bottom. It takes more than one electron at once (negative U), and there the charge 0 lies 0.71 eV higher. (−1/−3) lies 4.42 eV above the valence-band top and 1.03 eV below the conduction-band bottom. It takes more than one electron at once (negative U), and there the charge −2 lies 0.37 eV higher.", "Counting from the valence-band top, the study from r²SCAN's energies, in HSE06's gap of 5.38 eV on r²SCAN's structure, has (+5/+3) at 1.18 eV; (+3/+1) at 2.83 eV; (+1/−1) at 4.04 eV; (−1/−3) at 4.32 eV.", "At a charge of −3, it has 4 Zr at 2.49 to 2.89 Å, 8 O at 2.54 to 3.03 Å and 2 Hf at 2.61 to 2.66 Å, and one O atom has moved 1.1 Å away from it. At a charge of −1, it has 1 O at 1.90 Å. At a charge of +1, it has 4 O at 2.05 to 2.08 Å and 2 Zr at 2.49 Å. At a charge of +3, it has 3 O at 1.72 to 1.77 Å, and one Hf atom has moved 1.7 Å away from it. At a charge of +5, it has 5 O at 1.75 to 1.79 Å.", "The defect's own relaxation in HSE06 gained 0.05 eV at +5, 0.05 eV at +4, 0.04 eV at +3, 0.04 eV at +2, 0.02 eV at +1, 0.01 eV at 0, 0.02 eV at −1, 0.02 eV at −2 and 0.02 eV at −3.", "The following capture's numbers are only for information, and aren't settled, since one of its two states isn't counted as stable. At a charge of −3 the defect can capture a hole from the valence-band top, which frees 4.04 eV. The atoms then move, by 3.9 amu^½ Å in mass-weighted distance, and give 1.02 eV to phonons, so the emission peaks at 3.02 eV. Of that relaxation, 0.28 eV is the correction for the cell's size, mostly for the ions' polarisation beyond it. The motion and its forces are only those within the cell. By the forces that set off that motion, the phonons' mean energy is 50 meV, and so the Huang–Rhys factor is 21. That makes the band 0.53 eV wide at half its height in the cold, and 0.61 eV at 300 K. The two states' parabolas cross 2.2 eV up, which is the classical barrier to capture without light. Any error in HSE06's gap passes into these energies. This capture is at the level (−2/−3), 4.04 eV above the valence-band top and 1.41 eV below the conduction-band bottom. That isn't among the levels above, since the state at a charge of −2 misses being stable by 0.37 eV where it comes nearest. In that state, with one unpaired electron and 51% of the atoms' spin on one As and one O, it has 4 O at 2.29 to 2.65 Å, 3 Zr at 2.47 to 2.76 Å and 1 Hf at 2.64 Å, and one O atom has moved 0.9 Å away from it.", "At a charge of +5 the correction for the cell's size is 2.3 eV. It takes the charge as a point, and hasn't been tested here at so high a charge, so what rests on that state is less sure than usual.", "HSE06 often makes so wide a gap too narrow, by a few tenths of an eV or, in the widest, by over 2 eV, so levels may lie further from one edge or both than is given, and one just inside the true gap may be missed."], "on DD-RSH-CAM": ["Our DFT code then relaxed the perfect cell and ten of the defect's structures in DD-RSH-CAM, on the same lattice. The perfect cell's atoms moved by up to 0.06 Å, which gained 0.20 eV, and the defect's structures were given the same moves beforehand. The valence-band top and the gap of 6.53 eV are DD-RSH-CAM's by our DFT code for the crystal's own cell, whose atoms were relaxed likewise, but on a k-mesh and with its symmetry kept. That widened the gap by 0.14 eV. DD-RSH-CAM's share of exact exchange falls from 100% at short range to 21% at long range, which is the inverse of the crystal's electronic permittivity, and is half way between at 0.3 Å. Where a band edge is made of d levels whose shell isn't full, DD-RSH-CAM's gap can be far too wide: by 1 to 3 eV in the monoxides from MnO to NiO (Liu et al., 2020, J. Phys.: Condens. Matter 32, 015502). In our tests it is 0.7 eV too wide in TiO₂, whose shell is empty, and in LiCoO₂, whose cobalt has no moment, it is 6.5 eV where HSE06 gives 4.2.", "At each structure's end our DFT code searched for a lower electronic state, with the net spin free. The atoms were held in that search, so it can miss a state that is lower only once they have moved. For the states that count it found none more than 0.03 eV lower.", "With r²SCAN, VASP also relaxed the states that are stable or nearly so in a larger supercell, of 144 atoms whose images lie 12.4 Å apart, and corrected them likewise. That changed their energies by +0.01 eV at +5, −0.03 eV at +4, −0.11 eV at +3, +0.01 eV at +2, 0.00 eV at +1, +0.11 eV at 0, −0.03 eV at −1, +0.07 eV at −2 and +0.16 eV at −3. DD-RSH-CAM wasn't run in that cell, and its energies at those charges are given the same changes. Any other charge takes the change of the nearest one that was repeated.", "As the Fermi level rises through the gap, the defect's charge goes from +5 to +3, then +1, then −1, then −3. (+5/+3) lies 2.01 eV above the valence-band top and 4.52 eV below the conduction-band bottom. It takes more than one electron at once (negative U), and there the charge +4 lies 1.11 eV higher. (+3/+1) lies 3.85 eV above the valence-band top and 2.68 eV below the conduction-band bottom. It takes more than one electron at once (negative U), and there the charge +2 lies 0.93 eV higher. (+1/−1) lies 4.88 eV above the valence-band top and 1.65 eV below the conduction-band bottom. It takes more than one electron at once (negative U), and there the charge 0 lies 0.66 eV higher. (−1/−3) lies 5.14 eV above the valence-band top and 1.39 eV below the conduction-band bottom. It takes more than one electron at once (negative U), and there the charge −2 lies 0.38 eV higher.", "Counting from the valence-band top, the study from r²SCAN's energies, in HSE06's gap of 5.4 eV, has (+5/+3) at 1.18 eV; (+3/+1) at 2.83 eV; (+1/−1) at 4.04 eV; (−1/−3) at 4.32 eV. That puts (+5/+3) 4.20 eV, (+3/+1) 2.55 eV, (+1/−1) 1.34 eV and (−1/−3) 1.06 eV below HSE06's conduction-band bottom.", "At a charge of −3, it has 4 Zr at 2.51 to 2.90 Å, 8 O at 2.53 to 3.03 Å and 2 Hf at 2.62 to 2.66 Å, and one O atom has moved 1.1 Å away from it. At a charge of −1, it has 1 O at 1.88 Å. At a charge of +1, it has 4 O at 2.02 to 2.06 Å. At a charge of +3, it has 3 O at 1.71 to 1.76 Å, and one Hf atom has moved 1.7 Å away from it. At a charge of +5, it has 5 O at 1.73 to 1.77 Å.", "The defect's own relaxation in DD-RSH-CAM gained 0.21 eV at +5, 0.20 eV at +4, 0.12 eV at +3, 0.13 eV at +2, 0.06 eV at +1, 0.04 eV at 0, 0.10 eV at −1, 0.06 eV at −2 and 0.08 eV at −3.", "The following capture's numbers are only for information, and aren't settled, since one of its two states isn't counted as stable. At a charge of −3 the defect can capture a hole from the valence-band top, which frees 4.76 eV. The atoms then move, by 3.9 amu^½ Å in mass-weighted distance, and give 1.08 eV to phonons, so the emission peaks at 3.68 eV. Of that relaxation, 0.29 eV is the correction for the cell's size, mostly for the ions' polarisation beyond it. The motion and its forces are only those within the cell. By the forces that set off that motion, the phonons' mean energy is 51 meV, and so the Huang–Rhys factor is 21. That makes the band 0.55 eV wide at half its height in the cold, and 0.64 eV at 300 K. The two states' parabolas cross 3.1 eV up, which is the classical barrier to capture without light. Any error in DD-RSH-CAM's gap passes into these energies. This capture is at the level (−2/−3), 4.76 eV above the valence-band top and 1.77 eV below the conduction-band bottom. That isn't among the levels above, since the state at a charge of −2 misses being stable by 0.38 eV where it comes nearest. In that state, with one unpaired electron and 53% of the atoms' spin on one As and one O, it has 5 O at 2.31 to 2.78 Å, 3 Zr at 2.47 to 2.76 Å and 1 Hf at 2.65 Å, and one O atom has moved 0.8 Å away from it.", "At a charge of +5 the correction for the cell's size is 2.3 eV. It takes the charge as a point, and hasn't been tested here at so high a charge, so what rests on that state is less sure than usual."]}, "run_times": ["HSE06 single point, with a search for lower states, in our DFT code, 2 runs (72 to 73 atoms): 518 to 1,508 s each on 8 vCPUs (AMD EPYC, Intel Xeon).", "HSE06 relaxation, with a search for lower states, in our DFT code, 12 runs (72 to 73 atoms): 307 to 2,886 s each on 8 vCPUs (AMD EPYC, Intel Xeon).", "HSE06 band edges of the host in our DFT code (12 atoms): 26 s on 16 vCPUs (AMD EPYC).", "HSE06 relaxation of the host's own cell in our DFT code (12 atoms): 180 s on 8 vCPUs (Intel Xeon).", "HSE06 band edges of the host in our DFT code (12 atoms): 40 s on 8 vCPUs (AMD EPYC).", "DD-RSH-CAM single point, with a search for lower states, in our DFT code, 2 runs (72 to 73 atoms): 738 to 2,403 s each on 8 vCPUs (AMD EPYC, Intel Xeon).", "DD-RSH-CAM relaxation, with a search for lower states, in our DFT code, 12 runs (72 to 73 atoms): 609 to 6,675 s each on 8 vCPUs (AMD EPYC, Intel Xeon).", "DD-RSH-CAM band edges of the host in our DFT code (12 atoms): 32 s on 16 vCPUs (AMD EPYC).", "DD-RSH-CAM relaxation of the host's own cell in our DFT code (12 atoms): 278 s on 8 vCPUs (Intel Xeon).", "DD-RSH-CAM band edges of the host in our DFT code (12 atoms): 132 s on 8 vCPUs (AMD EPYC).", "HSE06 single point of a reference in our DFT code (2 atoms): 57 s on 8 vCPUs (AMD EPYC).", "r²SCAN single point, with a search for lower states, in our DFT code, 6 runs (72 to 73 atoms): 38 to 123 s each on 8 vCPUs (AMD EPYC, Intel Xeon).", "r²SCAN single point of a reference in our DFT code (2 atoms): 6 s on 8 vCPUs (AMD EPYC).", "G₀W₀ of the host in our DFT code (12 atoms): 14 s on 16 vCPUs (AMD EPYC).", "G₀W₀ of a doped supercell in our DFT code, 5 runs (73 atoms): 122 to 197 s each on 16 vCPUs (Intel Xeon)."]}